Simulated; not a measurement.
{"formula": "Mn2Sc2O7", "space_group": "Fd-3m", "property": "quasiparticle band gap", "method": {"name": "G₀W₀ from r²SCAN, without phonons or spin–orbit coupling, but for the values that name the coupling", "program": "VASP 6.6.1", "known_error": "In our tests on 16 magnetic insulators of 3d metals, G₀W₀ from r²SCAN missed the measured gap, mostly an optical one, by 0.35 eV on average and by 1.1 at worst, and was usually too narrow."}, "notes": ["The d orbitals of Mn are filled as in the ground state, but neither r²SCAN nor G₀W₀ has a U.", "The least direct gap is taken within one spin.", "Excitations within a partly filled d shell can absorb light far below this gap.", "VASP gives the quasiparticle levels, in the ground state's magnetic order, and our own scripts extrapolate them in k-points and basis and interpolate them between k-points.", "The remaining notes are on the crystal's structure and ground state.", "r²SCAN+U can choose the wrong magnetic order, or give one to a crystal that really has none."], "structure": {"origin_choice": 2, "cell": {"a": 9.59}, "sites": [["Mn", "16c", 0, 0, 0], ["Sc", "16d", 0.5, 0.5, 0.5], ["O", "8b", 0.375, 0.375, 0.375], ["O", "48f", 0.3351, 0.125, 0.125]], "relaxed_in": "r²SCAN+U (U = 1.7 eV on Mn)", "starting_structure": "a calculated one from the Materials Project"}, "values": {"band_gap_eV": 3.16, "gap_type": "indirect", "valence_top_at": "X", "conduction_bottom_at": "Γ", "least_direct_gap_eV": 3.35, "least_direct_gap_at": "Γ", "numerical_error_eV": 0.07, "band_gap_with_spin_orbit_eV": 3.15, "band_gap_in_r²SCAN_eV": 2.01, "distance_between_the_two_spins'_valence_tops_eV": 0.0, "distance_between_the_two_spins'_conduction_bottoms_eV": 0.42, "quasiparticle_weight_at_valence_top": 0.71, "quasiparticle_weight_at_conduction_bottom": 0.71}, "ground_state": {"method": "r²SCAN+U", "program": "our DFT code", "energy_above_hull_meV_per_atom": 0, "band_gap_eV": 1.87, "magnetic_order": "ferromagnetic"}, "notes_on_the_results": {"notes": ["Both edges belong to the majority spin.", "The two spins' valence tops are level, and the conduction bottom of the majority spin lies 0.42 eV below the other spin's. So either spin may have the valence top, whichever is named here. The two bottoms lie 1.06 eV apart in r²SCAN+U and 0.39 eV apart in r²SCAN.", "By their charge within the atoms' spheres, the states at the top are 62% O p and 23% Mn d, and those at the bottom 65% Mn d and 11% O p. Those at the other spin's bottom are 88% Mn d. In these runs r²SCAN's own gap is 2.01 eV, and these two states lie 2.06 eV apart in it. The electrons' permittivity ε∞, in the RPA on r²SCAN's orbitals, is 6.8 on the finest mesh, and 7.4 on the one before. The quasiparticles' weights Z are 0.71 at the top and 0.71 at the bottom.", "Convergence: meshes of 4 and 32 k-points, with the screening and the empty bands cut off at 100 eV, put the two edge states 3.16 eV apart. Extrapolating the mesh changes that by 0.00 eV, and extrapolating the basis by 0.00 eV. These steps are numerical, and only their sum is G₀W₀'s gap. The basis's effect was found on a coarse mesh, with cutoffs of up to 370 eV, and carried to these states by a fit on their orbitals. The gap's numerical error is about ±0.07 eV, mostly from the basis. The error of the conduction bottoms' distance is about ±0.07 eV.", "With spin–orbit coupling and the spins along c, the gap is 3.15 eV and the two spins' conduction bottoms lie 0.41 eV apart. The shifts are those of like states in self-consistent r²SCAN+U, at the edges' k-points and others near them in energy. That run has a U of 4 eV, starts from the collinear filling of the d orbitals, and tries no other."]}, "run_times": {"this_property": ["Our DFT code, r²SCAN+U single point with band energies (22 atoms, 6×6×6 k-mesh, bands at 2 k-points, spin-polarised): 19 s on 4 vCPUs (AMD EPYC)."]}}